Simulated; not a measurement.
{"formula": "ThI2Cl2", "space_group": "C2/m", "property": "relaxed structure and formation energy", "method": {"name": "r²SCAN+rVV10", "program": "our DFT code", "known_error": "On layered crystals in our tests, it missed measured formation enthalpies by 0.08 eV per atom and volumes by 1.9% on average. Its competing phases and elements may have used any of our builds. Put on one zero, their energies agreed within 0.13 meV per atom in nine of ten, but about one magnetic run in fifty ended in another state."}, "notes": ["The values with spin–orbit coupling rest on a further run, with no atom moved. All the others leave it out. In our tests on ThN and ThTe, the coupling raised the formation energy by 0.01 eV per atom in our DFT code, but by 0.06 and 0.03 in VASP.", "The hull is built from a list of measured and predicted phases of these elements, in the same method. Most of those were relaxed by a learned potential and then loosely by DFT, which in a few left the potential's cell as it was.", "In our tests the cohesive energies of Th to Cm missed by up to 1 eV per atom.", "A label such as I1 counts that element's sites, in the structure's order.", "The formation energy is relative to fcc Th, solid I₂ and Cl₂ molecules.", "Our list of phases has no other structure of this formula, so none was compared.", "Thorium has no stable isotope, so this crystal is radioactive.", "The gap of a halide in r²SCAN+rVV10 is typically 25 to 35% too narrow, by our tests.", "With spin–orbit coupling a gap in r²SCAN+rVV10 is usually too narrow, so it needn't be nearer the real one than the gap without."], "caution": "Some of these results are doubtful; see the notes after them.", "structure": {"cell": {"a": 11.375, "b": 8.561, "c": 7.774, "beta": 92.63}, "sites": [["Th", "4i", 0.2036, 0, 0.4343], ["I", "4i", 0.0536, 0, 0.7625], ["I", "4i", 0.3381, 0, 0.1186], ["Cl", "8j", 0.1395, 0.3114, 0.3752]], "relaxed_in": "r²SCAN+rVV10", "before_relaxation": {"source": "a calculated one, made by putting other elements into a structure from the Materials Project or the Crystallography Open Database and relaxing it with the learned potential PET-OMat", "space_group": "C2/m", "cell": {"a": 11.98, "b": 8.652, "c": 8.402, "beta": 93.12}, "sites": [["Th", "4i", 0.1996, 0, 0.4448], ["I", "4i", 0.047, 0, 0.7416], ["I", "4i", 0.3152, 0, 0.1442], ["Cl", "8j", 0.1451, 0.3118, 0.3864]]}}, "values": {"formation_energy_eV_per_atom": -1.969, "energy_above_hull_meV_per_atom": 29, "cohesive_energy_eV_per_atom": 4.35, "band_gap_eV": 2.99, "gap_is_direct": false, "least_direct_gap_eV": 3.05, "density_g_per_cm3": 4.89, "volume_Å3_per_atom": 37.82, "magnetic_order": "none", "formation_energy_with_spin_orbit_eV_per_atom": -1.962, "band_gap_with_spin_orbit_eV": 2.77, "least_direct_gap_with_spin_orbit_eV": 2.82, "dimensions_of_bonding": 2, "is_polar": false, "nearest_neighbours_Å": {"Th–Cl": 2.78, "Th–I": 2.95}, "neighbours": {"Th": "4 Cl (2 at 2.78 and 2 at 2.80 Å) and 3 I (1 at 2.95, 1 at 3.13 and 1 at 3.24 Å) [ThCl₄I₃ pentagonal bipyramid]", "I1": "2 Th at 3.13 and 3.24 Å (97° apart)", "I2": "1 Th at 2.95 Å", "Cl": "2 Th at 2.78 and 2.80 Å (108° apart)"}, "lowest_mixture_of_other_formulas": [{"formula": "ThI3Cl", "space_group": "P2_1/c", "share_of_atoms": 0.667, "formation_energy_eV_per_atom": -1.703, "structure_is_from": "our own calculations"}, {"formula": "ThCl4", "space_group": "I4_1/a", "share_of_atoms": 0.333, "formation_energy_eV_per_atom": -2.589, "structure_is_from": "the Materials Project"}], "energy_above_that_mixture_meV_per_atom": 29}, "notes_on_the_results": {"notes": ["DFT reaches this structure both by itself and after a learned potential has taken the relaxation's first steps. No distortion of lower symmetry was looked for, except any that an order of spins or orbitals brings, so the crystal may be unstable against one.", "In a separate calculation of its elastic constants at 0 K, a strain lowered the structure's energy, so it came out mechanically unstable. These values are for it undistorted.", "Through its 3 I and 4 Cl, Th shares edges with 3 Th.", "The strongest bonds, judged by their lengths, form layers, and the shortest contact between those is I–I at 3.94 Å.", "No moments survive from a start with parallel spins.", "The band gap is indirect, from the zone-boundary point k = (1, 0, 0) to the zone-boundary point k = (1, 0, −0.5). The least direct gap lies at the zone-boundary point k = (1, 0, 0). Here k is in the reciprocal axes of the conventional cell."]}, "run_times": {"relaxation_and_ground_state": ["Our DFT code, r²SCAN+rVV10 single point, 3 runs (10 atoms): from 11 s (18 k-points) to 14 s (24 k-points, spin-polarised) on 4 vCPUs, summing to 39 s.", "Our DFT code, r²SCAN+rVV10 relaxation, 2 runs (10 atoms): 9 s (128 k-points, 2 steps) and 14 s (24 k-points, 8 steps) on 16 vCPUs.", "Our DFT code, r²SCAN+rVV10 relaxation, 2 runs (10 atoms, 18 k-points): 11 s (4 steps) and 18 s (8 steps) on 4 vCPUs (AMD EPYC).", "Our DFT code, r²SCAN+rVV10 single point with band energies, 2 runs (10 atoms, 24 k-points): 10 s (bands at 34 k-points) and 16 s (bands at 73 k-points) on 16 vCPUs.", "Our DFT code, r²SCAN+rVV10 single point with band energies (10 atoms, 24 k-points, bands at 21 k-points): 10 s on 4 vCPUs (AMD EPYC).", "Our DFT code, r²SCAN+rVV10+SOC single point with band energies, 2 runs (10 atoms, 18 k-points): 11 s (bands at 12 k-points) and 17 s (with a search for the band edges over many further k-points) on 16 vCPUs.", "Together these used 26 vCPU-minutes."]}}